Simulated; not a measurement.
{"material": "Co(0001) on Sr₂TiO₄(001) (K₂NiF₄ structure)", "family": "metal films on oxides and halides", "design": {"metal": "Co(0001)", "substrate": "Sr2TiO4(001)"}, "interface": "Co(0001) on Sr₂TiO₄(001) (K₂NiF₄ structure)", "metal_structure": "hcp", "model": "A clean film on a clean face, at 0 K. It is strained to a common cell with at least six of its atoms to a layer, and never to a smaller one or a multiple of that, even where the two lattices match, so it usually meets the face at many different sites. The work of adhesion is the work to part them, or twice the metal's surface energy if that is less. The contact angle follows from it by the Young–Dupré equation.", "method": "r²SCAN+rVV10 with PAW at 450 eV, in the DFT code. The learned potential PET-MAD searched for the face's reconstruction and the film's placing, and DFT relaxed the lowest that it found, with the ceramic's lower half held and the film's outer layers rigid. There is no dipole correction. Each material's crystal and surface energy, and an insulator's band edges, were calculated once beforehand, and aren't among this design's timed runs.", "check_against_measurements": {"summary": "The work of adhesion was compared with published wetting, mostly read at second hand (Harding 1970, Ogino 1973, Li 1992, Gladkikh 2015, and others). Nearly all is of liquid drops, whose works were divided by 0.78, the median ratio of the liquids' measured tensions to the calculated surface energies. On 46 pairs, changes were 0.73 J/m² off, against 0.84 for predicting none, but changes of substrate alone were no better than predicting none, and Fe, Co and Ni on silica came out about 1 J/m² too low. So the least change is supported only for a change of metal. A single contact angle, fitted to all pairs, does better, at 0.60. Pairs that reacted in the laboratory were left out, though some are allowed here, such as Ti on MgO. The angle was not scored, and the height and the barrier are unchecked. Three pairs that were found later, on Y₂O₃ and BaTiO₃, were missed by 0.4 to 0.6 J/m², and leave those figures nearly as they are. Only 16 of the listed crystals were compared, so the rest are unchecked, as are films of Sb, Bi and compounds.", "properties": {"work of adhesion": {"bar": "missed, with an error in a change of 0.73 J/m² where at most 0.45 was allowed, and 73% of signs right where 80% were needed", "least_change_taken_as_resolved": "0.8 J/m²"}}, "failed": {"a work of adhesion's change between two substrates": "an error in a change of 0.68 J/m², against a bar of 0.45 and 0.60 for predicting no change"}}, "warnings": ["A barrier below about 1 eV may be no barrier at all, since r²SCAN's Fermi level stops near its own conduction edge, which lies up to 0.8 eV below HSE06's.", "The pair was screened for reactions by a potential with no spin, which can miss this metal's.", "There is no Hubbard U, and no spin unless the metal is a magnet, so electrons that pass to the oxide's cations are poorly described."], "work_of_adhesion_J_per_m2": 1.13, "work_to_part_J_per_m2": 1.13, "work_to_part_before_sides_relax_J_per_m2": 1.98, "work_to_part_by_PET_MAD_J_per_m2": 0.96, "given_back_as_sides_relax_J_per_m2": {"film": 0.7, "ceramic": 0.15}, "contact_angle_degrees": 124, "metal_surface_energy_J_per_m2": 2.55, "ceramic_surface_energy_mean_of_both_faces_J_per_m2": 0.91, "first_layer_above_highest_ceramic_atom_angstrom": 2.46, "first_layer_to_nearest_ceramic_atom": {"Co–O": {"least_angstrom": 1.87, "mean_angstrom": 2.99, "film_atoms": 15, "film_atoms_near_the_least": 4, "near_means_within_angstrom": 0.35}, "Co–Sr": {"least_angstrom": 3.03, "mean_angstrom": 3.22, "film_atoms": 15, "film_atoms_near_the_least": 12, "near_means_within_angstrom": 0.35}, "Co–Ti": {"least_angstrom": 3.98, "mean_angstrom": 4.85, "film_atoms": 15, "film_atoms_near_the_least": 4, "near_means_within_angstrom": 0.35}}, "in_the_top_angstrom_of_a_cell_of_the_bare_face": "1 O and 1 Sr", "area_angstrom2": 75.1, "film_principal_strains": [-0.0056, -0.0431], "angle_as_laid_between_film_shortest_in_plane_bond_and_face_shortest_repeat_degrees": 12.5, "k_mesh": [3, 3, 1], "electron_barrier_with_HSE06_edges_eV": 0.38, "ceramic_HSE06_gap_on_its_mesh_eV": 3.54, "barrier_range_over_the_middle_atoms_eV": 0.67, "barrier_definition": "The bulk's HSE06 conduction edge, lined up on the electrostatic potential at the slab's middle atoms, less the slab's r²SCAN+rVV10 Fermi level. The range is the span of those atoms' line-ups. That span is between single sites of a thin, relaxed slab, and isn't the mean's error. In 173 test designs the innermost atoms alone moved the mean by at most about 0.25 eV.", "bulk_HSE06_and_r2SCAN_edges_seconds_on_16_CPUs": 85, "crystals": ["Sr₂TiO₄ is indexed in I4/mmm, with a = 3.875 Å, c = 12.558 Å, as DFT relaxed it. It started from the Crystallography Open Database's entry 1517788, which PET-MAD relaxed first."], "structure_relaxed_by_PET_MAD": {"cell_angstrom": [[3.875, 7.75, 0.0], [-7.75, 3.875, 0.0], [0.0, 0.0, 29.725]], "elements": ["O", "O", "O", "O", "O", "Sr", "Sr", "Sr", "Sr", "Sr", "Ti", "Ti", "Ti", "Ti", "Ti", "O", "O", "O", "O", "O", "O", "O", "O", "O", "O", "Sr", "Sr", "Sr", "Sr", "Sr", "O", "O", "O", "O", "O", "O", "O", "O", "O", "O", "Sr", "Sr", "Sr", "Sr", "Sr", "Ti", "Ti", "Ti", "Ti", "Ti", "O", "O", "O", "O", "O", "O", "O", "O", "O", "O", "Sr", "Sr", "Sr", "Sr", "Sr", "O", "O", "O", "O", "O", "Co", "Co", "Co", "Co", "Co", "Co", "Co", "Co", "Co", "Co", "Co", "Co", "Co", "Co", "Co", "Co", "Co", "Co", "Co", "Co", "Co", "Co", "Co", "Co", "Co", "Co", "Co", "Co", "Co", "Co", "Co", "Co", "Co", "Co", "Co", "Co", "Co", "Co", "Co", "Co", "Co", "Co", "Co", "Co", "Co", "Co", "Co", "Co", "Co", "Co", "Co", "Co", "Co", "Co", "Co", "Co", "Co", "Co", "Co", "Co"], "positions_angstrom": [[-3.874, 3.878, 5.5], [-3.874, 7.753, 5.5], [0.001, 0.003, 5.5], [0.001, 3.878, 5.5], [0.001, 7.753, 5.5], [-1.941, 5.809, 5.659], [-1.941, 9.684, 5.659], [-5.816, 5.809, 5.659], [1.934, 5.809, 5.659], [-1.941, 1.934, 5.659], [-3.876, 3.873, 7.447], [-3.876, 7.748, 7.447], [-3.876, 11.623, 7.447], [-0.001, 3.873, 7.447], [-0.001, 7.748, 7.447], [-1.939, 3.872, 7.456], [-1.939, 7.747, 7.456], [-5.814, 3.872, 7.456], [1.936, 3.872, 7.456], [1.936, 7.747, 7.456], [-3.879, 5.811, 7.457], [-3.879, 9.686, 7.457], [-0.004, 1.936, 7.457], [-0.004, 5.811, 7.457], [-0.004, 9.686, 7.457], [-1.938, 5.812, 9.307], [-1.938, 9.687, 9.307], [-5.812, 5.812, 9.307], [1.938, 5.812, 9.307], [-1.938, 1.938, 9.307], [-3.875, 3.875, 9.466], [-3.875, 7.75, 9.466], [0.0, 0.0, 9.466], [0.0, 3.875, 9.466], [0.0, 7.75, 9.466], [-1.927, 5.812, 11.759], [-1.907, 9.739, 11.856], [-5.822, 5.78, 11.811], [1.968, 5.841, 11.808], [-1.95, 1.882, 11.854], [-3.86, 3.89, 11.948], [-3.846, 7.743, 11.936], [0.005, 0.001, 11.949], [-0.021, 3.879, 11.935], [-0.006, 7.735, 11.948], [-1.934, 5.811, 13.794], [-1.925, 9.711, 13.8], [-5.793, 5.835, 13.758], [1.928, 5.79, 13.751], [-1.94, 1.915, 13.802], [-3.866, 5.822, 13.723], [-3.872, 9.699, 13.807], [0.019, 1.923, 13.809], [0.011, 5.801, 13.724], [0.009, 9.686, 13.901], [-1.94, 3.84, 13.777], [-1.916, 7.783, 13.785], [-5.784, 3.903, 13.849], [1.947, 3.874, 13.694], [1.928, 7.72, 13.845], [-3.867, 3.935, 15.643], [-3.815, 7.786, 15.582], [0.001, -0.01, 15.582], [-0.039, 3.843, 15.572], [-0.005, 7.691, 15.634], [-1.928, 5.804, 15.648], [-2.03, 9.789, 15.869], [-5.675, 5.999, 15.829], [1.836, 5.632, 15.824], [-1.825, 1.837, 15.853], [-1.56, 7.856, 18.382], [-2.234, 10.02, 17.755], [-4.572, 10.718, 18.399], [-6.865, 11.31, 18.403], [-0.826, 11.963, 18.413], [-3.16, 12.55, 18.388], [-5.494, 13.243, 17.72], [0.015, 9.678, 18.36], [0.769, 13.781, 18.345], [-1.609, 14.134, 17.697], [-3.827, 14.862, 18.385], [1.619, 11.53, 18.378], [-0.09, 16.115, 18.411], [-2.241, 16.884, 17.682], [-4.565, 17.227, 18.333], [-0.175, 8.323, 20.274], [-0.947, 10.634, 20.282], [-3.232, 11.166, 20.237], [-5.563, 11.713, 20.269], [0.592, 12.454, 20.268], [-1.726, 13.022, 20.236], [-4.04, 13.515, 20.282], [-6.342, 13.989, 20.215], [2.159, 14.259, 20.268], [-0.156, 14.764, 20.266], [-2.422, 15.328, 20.145], [-4.797, 15.829, 20.275], [-2.501, 8.883, 20.221], [-4.819, 9.374, 20.301], [-3.236, 17.603, 20.204], [-1.466, 7.893, 22.221], [-2.241, 10.218, 22.221], [-4.566, 10.734, 22.221], [-6.891, 11.251, 22.221], [-0.691, 12.026, 22.221], [-3.016, 12.543, 22.221], [-5.341, 13.059, 22.221], [0.084, 9.701, 22.221], [0.859, 13.834, 22.221], [-1.466, 14.351, 22.221], [-3.791, 14.868, 22.221], [1.634, 11.509, 22.221], [0.084, 16.159, 22.221], [-2.241, 16.676, 22.221], [-4.566, 17.193, 22.221], [-0.174, 8.323, 24.225], [-0.949, 10.648, 24.225], [-3.274, 11.165, 24.225], [-5.599, 11.682, 24.225], [0.601, 12.456, 24.225], [-1.724, 12.973, 24.225], [-4.049, 13.49, 24.225], [-6.374, 14.006, 24.225], [2.151, 14.265, 24.225], [-0.174, 14.782, 24.225], [-2.499, 15.298, 24.225], [-4.824, 15.815, 24.225], [-2.499, 8.84, 24.225], [-4.824, 9.357, 24.225], [-3.274, 17.623, 24.225]]}, "structure_relaxed_by_DFT": {"cell_angstrom": [[3.875, 7.75, 0.0], [-7.75, 3.875, 0.0], [0.0, 0.0, 29.725]], "elements": ["O", "O", "O", "O", "O", "Sr", "Sr", "Sr", "Sr", "Sr", "Ti", "Ti", "Ti", "Ti", "Ti", "O", "O", "O", "O", "O", "O", "O", "O", "O", "O", "Sr", "Sr", "Sr", "Sr", "Sr", "O", "O", "O", "O", "O", "O", "O", "O", "O", "O", "Sr", "Sr", "Sr", "Sr", "Sr", "Ti", "Ti", "Ti", "Ti", "Ti", "O", "O", "O", "O", "O", "O", "O", "O", "O", "O", "Sr", "Sr", "Sr", "Sr", "Sr", "O", "O", "O", "O", "O", "Co", "Co", "Co", "Co", "Co", "Co", "Co", "Co", "Co", "Co", "Co", "Co", "Co", "Co", "Co", "Co", "Co", "Co", "Co", "Co", "Co", "Co", "Co", "Co", "Co", "Co", "Co", "Co", "Co", "Co", "Co", "Co", "Co", "Co", "Co", "Co", "Co", "Co", "Co", "Co", "Co", "Co", "Co", "Co", "Co", "Co", "Co", "Co", "Co", "Co", "Co", "Co", "Co", "Co", "Co", "Co", "Co", "Co", "Co", "Co"], "positions_angstrom": [[-3.874, 3.878, 5.5], [-3.874, 7.753, 5.5], [0.001, 0.003, 5.5], [0.001, 3.878, 5.5], [0.001, 7.753, 5.5], [-1.941, 5.809, 5.659], [-1.941, 9.684, 5.659], [-5.816, 5.809, 5.659], [1.934, 5.809, 5.659], [-1.941, 1.934, 5.659], [-3.876, 3.873, 7.447], [-3.876, 7.748, 7.447], [-3.876, 11.623, 7.447], [-0.001, 3.873, 7.447], [-0.001, 7.748, 7.447], [-1.939, 3.872, 7.456], [-1.939, 7.747, 7.456], [-5.814, 3.872, 7.456], [1.936, 3.872, 7.456], [1.936, 7.747, 7.456], [-3.879, 5.811, 7.457], [-3.879, 9.686, 7.457], [-0.004, 1.936, 7.457], [-0.004, 5.811, 7.457], [-0.004, 9.686, 7.457], [-1.938, 5.812, 9.307], [-1.938, 9.687, 9.307], [-5.812, 5.812, 9.307], [1.938, 5.812, 9.307], [-1.938, 1.938, 9.307], [-3.875, 3.875, 9.466], [-3.875, 7.75, 9.466], [0.0, 0.0, 9.466], [0.0, 3.875, 9.466], [0.0, 7.75, 9.466], [-1.938, 5.815, 11.729], [-1.915, 9.74, 11.815], [-5.836, 5.787, 11.776], [1.963, 5.856, 11.767], [-1.963, 1.879, 11.814], [-3.878, 3.908, 11.929], [-3.852, 7.729, 11.915], [0.022, 0.011, 11.927], [-0.023, 3.868, 11.914], [-0.026, 7.735, 11.923], [-1.939, 5.813, 13.768], [-1.931, 9.711, 13.756], [-5.795, 5.836, 13.76], [1.923, 5.793, 13.679], [-1.951, 1.915, 13.733], [-3.875, 5.826, 13.707], [-3.882, 9.703, 13.78], [-0.005, 1.926, 13.782], [0.006, 5.8, 13.694], [-0.001, 9.686, 13.873], [-1.956, 3.839, 13.749], [-1.925, 7.782, 13.754], [-5.795, 3.898, 13.823], [1.936, 3.886, 13.672], [1.914, 7.726, 13.829], [-3.853, 3.921, 15.641], [-3.812, 7.782, 15.556], [-0.01, 0.003, 15.555], [-0.074, 3.843, 15.533], [-0.024, 7.7, 15.622], [-1.923, 5.807, 15.612], [-2.038, 9.761, 15.833], [-5.712, 5.986, 15.752], [1.827, 5.65, 15.79], [-1.846, 1.86, 15.859], [-1.594, 7.835, 18.559], [-2.25, 10.027, 17.754], [-4.506, 10.66, 18.541], [-6.843, 11.327, 18.557], [-0.895, 11.895, 18.578], [-3.215, 12.565, 18.54], [-5.479, 13.231, 17.762], [0.014, 9.669, 18.543], [0.678, 13.79, 18.541], [-1.693, 14.145, 17.708], [-3.753, 14.972, 18.513], [1.575, 11.54, 18.578], [-0.194, 16.011, 18.578], [-2.212, 16.911, 17.619], [-4.553, 17.221, 18.483], [-0.128, 8.305, 20.534], [-0.889, 10.628, 20.531], [-3.139, 11.176, 20.466], [-5.484, 11.756, 20.448], [0.637, 12.438, 20.529], [-1.675, 13.068, 20.456], [-3.999, 13.559, 20.485], [-6.302, 13.99, 20.421], [2.195, 14.255, 20.503], [-0.108, 14.784, 20.537], [-2.367, 15.362, 20.321], [-4.758, 15.846, 20.519], [-2.468, 8.887, 20.425], [-4.779, 9.416, 20.53], [-3.186, 17.631, 20.41], [-1.476, 7.894, 22.556], [-2.25, 10.219, 22.556], [-4.576, 10.736, 22.556], [-6.9, 11.252, 22.556], [-0.7, 12.027, 22.556], [-3.026, 12.544, 22.556], [-5.35, 13.06, 22.556], [0.074, 9.702, 22.556], [0.85, 13.836, 22.556], [-1.476, 14.352, 22.556], [-3.8, 14.869, 22.556], [1.624, 11.51, 22.556], [0.074, 16.16, 22.556], [-2.25, 16.677, 22.556], [-4.576, 17.194, 22.556], [-0.184, 8.324, 24.559], [-0.959, 10.649, 24.559], [-3.284, 11.166, 24.559], [-5.609, 11.683, 24.559], [0.591, 12.458, 24.559], [-1.734, 12.974, 24.559], [-4.059, 13.491, 24.559], [-6.384, 14.008, 24.559], [2.141, 14.266, 24.559], [-0.184, 14.783, 24.559], [-2.509, 15.299, 24.559], [-4.834, 15.816, 24.559], [-2.509, 8.841, 24.559], [-4.834, 9.358, 24.559], [-3.284, 17.624, 24.559]]}, "run_times": ["search of a film's placings with PET-MAD (130 atoms): 124 s on 16 vCPUs (AMD EPYC).", "r²SCAN+rVV10 relaxation of a slab (130 atoms): 1,550 s on 60 vCPUs (Intel Xeon).", "r²SCAN+rVV10 relaxation of a slab, 4 runs (60 to 70 atoms): 90 to 2,640 s each on 16 vCPUs (AMD EPYC, Intel Xeon).", "r²SCAN+rVV10 levels of a slab (130 atoms): 153 s on 60 vCPUs (Intel Xeon)."]}